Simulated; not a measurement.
{"formula": "BaCaMgAsP", "space_group": "Cmc2_1", "property": "point defect", "of": {"defect": "P vacancy"}, "method": {"name": "HSE06 supercell at one k-point, with the atoms held where r²SCAN+rVV10 left them after a search in PBEsol, and corrected for its size", "program": "VASP 6.6.1, with our DFT code for the band gap and the permittivities, and pydefect 0.10.1 for the correction", "known_error": "Seven anion vacancies' levels were 0.5 eV from measured ones on average."}, "notes": ["Charges from +3 to +1 were calculated, in a supercell of 50 atoms whose images lie 11.3 Å apart. There, at one mean-value k-point, away from Γ, VASP relaxed six defect structures with PBEsol, and then, with r²SCAN+rVV10, the best at each charge that the defect held. A relaxation stops, often at its first step in the second functional, once it is predicted to gain under 4 meV more in the first or 8 meV in the second, and that gain is counted. One that runs out of steps may have up to 50 meV left. The size correction (after Kumagai and Oba) uses a static permittivity of 14.7 to 17.4 by axis.", "A shallow level's depth isn't the hybrid's own, since the model takes its mass and permittivity from the study in r²SCAN."], "caution": "Some of these results are doubtful; see the notes after them.", "values": {"host_band_gap_eV": 1.31, "stable_charges": [2, 1, 0], "further_charges_may_be_stable": true, "transition_levels": [{"charges": "+2/+1", "above_valence_band_eV": 0.2, "below_conduction_band_eV": 1.11}, {"charges": "+1/0", "above_valence_band_eV": 1.29, "below_conduction_band_eV": 0.02, "kind": "shallow donor"}]}, "structure": {"cell": {"a": 4.394, "b": 17.381, "c": 7.118}, "sites": [["Ba", "4a", 0, 0.2018, 0], ["Ca", "4a", 0, 0.0287, 0.309], ["Mg", "4a", 0, 0.4066, 0.1412], ["As", "4a", 0, 0.4443, 0.5171], ["P", "4a", 0, 0.1613, 0.5511]], "relaxed_in": "r²SCAN+rVV10", "starting_structure": "a calculated one from the Open Quantum Materials Database"}, "ground_state": {"method": "r²SCAN+rVV10", "program": "our DFT code", "energy_above_hull_meV_per_atom": 4, "magnetic_order": "none"}, "notes_on_the_results": {"notes": ["VASP then ran HSE06 on two of the defect's structures and on the perfect cell, with the atoms held. Those are the states that were stable in r²SCAN or might become so, and the hybrid hasn't tested any other charge. The valence-band top is the perfect cell's highest level, moved by r²SCAN's step from its k-point to the true top, and the gap of 1.3 eV is HSE06's by our DFT code.", "As the Fermi level rises through the gap, the defect's charge goes from +2 to +1, then 0. (+2/+1) lies 0.20 eV above the valence-band top and 1.11 eV below the conduction-band bottom. (+1/0) is shallow: no supercell had that charge, and a hydrogen-like model with a calculated band mass of 0.36 free-electron masses binds it by roughly 0.019 eV. No negative state was found to be stable in the gap.", "Counting from the valence-band top, the study from r²SCAN+rVV10's energies, in the same gap, has (+2/+1) at 0.22 eV; (+1/0) shallow, about 0.019 eV from the conduction-band bottom by a hydrogen-like model.", "At a charge of +2, with one unpaired electron, its 2 nearest Mg (at first 2.57 Å away) move about 0.2 Å outwards, and its nearest Ca (at first 2.88 Å away) moves about 0.2 Å outwards. At a charge of +1, its 2 nearest Mg (at first 2.57 Å away) move about 0.05 Å inwards, and its nearest Ca (at first 2.88 Å away) moves about 0.1 Å outwards.", "No run was made at a charge of 0, so a deeper state there isn't ruled out. No run was made at a negative charge, since the search stops where PBEsol shows no level of the defect's own for more electrons, so such a state isn't ruled out. That near the valence-band top, and at so high a charge, (+2/+1) may not lie in the gap at all, given the error of the correction for the cell's size.", "The remaining notes are on the crystal's structure and ground state.", "At its size, the gap in r²SCAN+rVV10 is typically 20 to 40% too narrow, by our tests, and can be under half the real one."]}, "run_times": {"this_property": ["Our DFT code, r²SCAN single point, 2 runs (10 atoms): 15 s (40 k-points) and 27 s (162 k-points) on 4 vCPUs (AMD EPYC).", "Our DFT code, r²SCAN single point with band energies, 2 runs (10 atoms, 40 k-points): 12 s (bands at 8 k-points) and 29 s (bands at 63 k-points) on 4 vCPUs (AMD EPYC).", "Our DFT code, HSE06 single point with band energies (10 atoms, 48 k-points, bands at 2 k-points): 2.2 min on 16 vCPUs (Intel Xeon).", "Our DFT code, r²SCAN single point with band energies (10 atoms, 80 k-points, bands at 4 k-points): 15 s on 4 vCPUs (Intel Xeon).", "Our DFT code, r²SCAN DFPT Γ-point phonons, permittivity and Born charges with their ground state (10 atoms, 120 k-points, further k-points of its own for the field's response): 2.9 min on 16 vCPUs (Intel Xeon).", "pydefect, finite-size charge corrections, 11 runs: 2 to 3 s each on 4 vCPUs, summing to 25 s.", "Its runs, timed or not, include those on the perfect crystal, and the semilocal search for the defect's structures."]}}